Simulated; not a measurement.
{"material": "amorphous SiO₂/largely crystalline HfO₂ with an oxide layer of 50% Sr and 50% Y", "family": "dipole layers between amorphous silica and largely crystalline hafnia", "design": {"dopant": "Sr", "codopant": "Y", "share": 50}, "added_cations_1e14_per_cm2": {"Sr": 3.63, "Y": 3.63}, "method": "Learned potentials made this structure. NEP89 quenched the two films, and PET-MAD relaxed them, and then, with every mass set to 25 u, melted the middle of the stack at 5000 K, held it at 3200 K for 4.5 ps, cooled it to 1400 K in 9 ps and then to 100 K, and relaxed it. r²SCAN at 500 eV (PAW, Γ point, dipole correction) then relaxed it for up to 12 steps, towards 0.12 eV/Å. Atoms tagged 0 stayed where the potentials put them, and those tagged 2 moved as one body. The undoped stacks' and crystalline oxides' values were calculated beforehand in the DFT code, with the same PAW files. A threshold shift is the vacuum step of a blank, which is the same stack with a layer of HfO₂, less this stack's.", "check_against_measurements": "This method missed its check: for six elements, differences between mean shifts were 0.32 V off, where 0.25 was allowed and predicting no change gives 0.44. That supports a large change's direction, and not its size. The other quantities are unchecked. Measured with Sr alone, in other stacks: the most negative of five caps of unknown dose (Kirsch et al., Applied Physics Letters, 2008), whose shifts were 0.25 to 0.6 V in size (Sivasubramani et al., VLSI Symposium 2007). Measured with Y alone, in other stacks: −0.14 V for 0.1 nm of its oxide, and −0.22 V for 0.7 nm (Zheng et al., IEEE Transactions on Electron Devices, 2022).", "limits": "There is no silicon channel, gate metal or fixed charge, and the layer was put at the interface by hand. The potentials have no explicit long-range electrostatics. PET-MAD's energies favour large dipoles more than r²SCAN's do, so it probably exaggerates differences between layers. The slab's free faces can set its gap. The melt's height is fixed by an assumed volume for each oxide, which the added thickness mostly repeats.", "note": "This is one small glass. Its step scatters from glass to glass by 0.6 to 1.2 V, depending on the layer, so only the mean of many is a prediction. A state's shares are as the DFT code divides it among the atoms, and another division would give other shares.", "zero_of_the_shifts": "The blank only adds HfO₂ to HfO₂, which should shift nothing, yet its vacuum step lies 0.26 ± 0.05 V from that of the stack with no layer, for an unknown cause. So the zero of these shifts is unsure by about that much, and those from the blank were mostly more negative than the measured ones.", "threshold_shift_of_all_cells_V": {"mean": -0.611, "standard_error": 0.078, "cells": 128, "mean_from_the_stack_with_no_layer": -0.346}, "r2SCAN": {"vacuum_step_hafnia_less_silica_eV": -0.693, "slab_gap_eV": 3.704, "highest_filled_state_shares": {"O": 0.94, "Si": 0.0, "Hf": 0.05, "Sr": 0.0, "Y": 0.0}, "lowest_empty_state_shares": {"O": 0.48, "Si": 0.0, "Hf": 0.52, "Sr": 0.0, "Y": 0.0}, "threshold_shift_V": -0.982, "largest_force_left_eV_per_angstrom": 0.051, "dopants": {"Sr": {"effective_coordination_number": 6.0, "oxygen_bond_angstrom": 2.574, "share_of_its_oxygens_on_Si": 0.48, "share_of_its_oxygens_on_Hf": 0.56}, "Y": {"effective_coordination_number": 5.33, "oxygen_bond_angstrom": 2.256, "share_of_its_oxygens_on_Si": 0.39, "share_of_its_oxygens_on_Hf": 0.67}}, "Si_O_Si_bridges": 42, "oxygens_on_one_Si": 12, "O_O_bonds": 0}, "structure_from_the_learned_potentials": {"cell_angstrom": [10.5, 10.5, 29.0], "elements": "O O O Si O O O Si Si Si O O O O Si O O O O O O O O O O Si Si O O O Si Si O Si O O Si O O O Si Si Si O Si O O Si O O O O O O O O Si O Si O O Si Si O Si O Si Si O Si O O O Hf O O Hf O O Hf O O O Hf O O Hf Hf Hf O O Hf Hf O O O Hf Hf O O O O O O O Hf O Hf Hf Hf O O O O O O O Hf O O Hf O O Hf O Hf O O O Hf Hf O Hf O O O O O O O O Hf Hf O O O Sr O O O Sr Y Y Y Y O O Sr O O Sr O", "tags": "100111011010110110000010100110101110001000001010011100100010110000110111221221111112122221112211212222122111121212221111221121111111212112222121111111111111111111", "positions_angstrom": [[6.566, 9.457, 12.546], [8.244, 7.063, 5.11], [1.873, 1.411, 6.929], [10.26, 0.156, 13.505], [0.829, 5.07, 11.486], [2.41, 6.484, 10.134], [1.326, 9.439, 7.198], [7.406, 6.28, 10.928], [10.04, 2.693, 9.578], [7.905, 9.722, 8.405], [7.424, 7.755, 14.533], [9.821, 8.393, 6.388], [8.765, 6.821, 11.517], [3.102, 4.049, 10.296], [4.308, 3.884, 6.318], [0.972, 2.43, 10.311], [4.719, 9.566, 10.686], [9.495, 9.501, 8.735], [7.973, 9.884, 5.194], [5.726, 4.216, 5.595], [7.394, 2.097, 5.462], [3.8, 10.243, 7.423], [10.253, 5.609, 19.776], [7.485, 3.846, 7.511], [7.452, 5.851, 9.33], [7.238, 3.66, 5.899], [0.405, 1.994, 6.678], [8.778, 0.788, 13.107], [0.589, 0.58, 12.143], [1.698, 5.361, 7.665], [6.423, 8.946, 14.114], [2.68, 9.256, 8.046], [5.509, 3.29, 10.256], [3.169, 9.794, 11.042], [9.009, 1.885, 10.551], [7.784, 0.582, 7.524], [1.443, 4.853, 6.134], [3.001, 4.612, 5.624], [7.031, 2.326, 12.154], [8.394, 4.509, 5.12], [8.338, 4.94, 8.369], [3.43, 1.327, 7.319], [1.965, 6.646, 8.604], [0.536, 7.417, 8.661], [6.198, 9.02, 11.019], [4.382, 4.26, 7.922], [9.433, 4.18, 9.35], [0.031, 8.687, 7.791], [7.431, 8.528, 7.367], [2.326, 9.582, 9.62], [2.581, 8.79, 12.154], [8.477, 9.876, 18.896], [0.649, 3.451, 6.042], [0.347, 5.81, 5.331], [7.161, 9.673, 9.839], [4.195, 2.248, 6.231], [9.213, 5.822, 5.646], [9.158, 5.789, 7.273], [6.044, 3.582, 11.766], [9.852, 1.128, 5.798], [4.942, 8.351, 14.43], [1.631, 1.725, 11.635], [8.248, 0.815, 5.971], [3.086, 7.684, 7.985], [8.273, 8.459, 5.951], [10.147, 2.132, 8.074], [2.42, 5.226, 11.184], [4.205, 3.39, 9.31], [3.798, 1.894, 8.791], [8.613, 2.061, 12.109], [3.081, 5.545, 12.618], [6.213, 7.413, 10.938], [9.122, 1.043, 21.614], [5.199, 9.88, 22.315], [5.113, 6.21, 19.835], [3.925, 2.737, 23.513], [5.398, 6.2, 22.002], [2.504, 5.826, 18.182], [9.307, 8.07, 20.987], [9.24, 5.361, 17.856], [1.868, 2.869, 12.771], [2.017, 6.284, 20.621], [2.786, 3.082, 18.693], [2.818, 7.763, 23.259], [0.34, 1.015, 14.754], [1.03, 4.413, 21.82], [5.292, 2.667, 21.972], [7.752, 1.0, 23.151], [0.36, 6.41, 21.802], [8.115, 3.873, 18.585], [8.806, 1.621, 16.638], [5.072, 9.838, 18.462], [2.578, 4.416, 23.122], [3.379, 9.718, 23.708], [8.841, 3.715, 21.377], [7.192, 6.834, 21.015], [10.46, 2.611, 22.079], [1.89, 1.158, 19.345], [5.997, 8.149, 22.804], [6.847, 5.988, 23.5], [3.784, 4.32, 21.477], [6.312, 4.386, 21.595], [1.921, 7.83, 15.817], [8.712, 9.522, 23.113], [1.124, 8.358, 22.35], [0.435, 4.34, 13.278], [5.692, 2.831, 19.762], [4.618, 2.626, 17.925], [6.513, 4.703, 19.393], [7.973, 7.622, 22.674], [4.472, 2.549, 15.907], [9.121, 2.67, 23.632], [9.319, 3.305, 12.894], [1.447, 2.746, 23.685], [1.548, 6.172, 23.563], [1.102, 0.754, 22.144], [6.525, 8.691, 17.582], [7.563, 8.174, 19.476], [5.474, 4.463, 17.724], [1.164, 0.915, 17.495], [10.209, 9.85, 21.551], [3.852, 7.79, 21.601], [6.183, 0.918, 17.704], [0.202, 2.208, 16.34], [6.136, 0.057, 23.89], [1.611, 5.757, 16.295], [3.387, 8.675, 18.358], [0.053, 6.885, 17.214], [0.577, 6.062, 14.295], [1.429, 4.498, 19.524], [3.411, 7.068, 19.535], [1.228, 3.723, 15.188], [7.884, 4.314, 22.998], [3.783, 0.812, 18.769], [6.415, 0.939, 21.586], [0.848, 9.95, 19.764], [10.225, 9.063, 13.564], [6.646, 2.753, 23.481], [9.277, 6.046, 23.01], [3.802, 0.941, 21.637], [4.003, 6.028, 23.521], [7.91, 10.247, 16.89], [2.677, 1.137, 23.283], [0.634, 2.556, 20.053], [0.427, 4.112, 17.57], [8.534, 5.55, 16.002], [6.147, 6.442, 16.235], [9.527, 9.245, 16.38], [3.402, 5.616, 15.357], [5.872, 9.231, 20.169], [0.184, 8.076, 11.29], [3.054, 7.468, 13.935], [3.437, 3.676, 14.341], [9.487, 7.439, 15.042], [0.932, 8.936, 17.436], [6.832, 4.982, 11.747], [2.996, 0.892, 11.392], [7.988, 1.744, 19.561], [7.587, 6.452, 18.472], [5.11, 3.466, 13.063], [6.643, 2.12, 14.772], [6.816, 10.225, 15.098]]}, "structure_after_r2SCAN": {"cell_angstrom": [10.5, 10.5, 29.0], "elements": "O O O Si O O O Si Si Si O O O O Si O O O O O O O O O O Si Si O O O Si Si O Si O O Si O O O Si Si Si O Si O O Si O O O O O O O O Si O Si O O Si Si O Si O Si Si O Si O O O Hf O O Hf O O Hf O O O Hf O O Hf Hf Hf O O Hf Hf O O O Hf Hf O O O O O O O Hf O Hf Hf Hf O O O O O O O Hf O O Hf O O Hf O Hf O O O Hf Hf O Hf O O O O O O O O Hf Hf O O O Sr O O O Sr Y Y Y Y O O Sr O O Sr O", "tags": "100111011010110110000010100110101110001000001010011100100010110000110111221221111112122221112211212222122111121212221111221121111111212112222121111111111111111111", "positions_angstrom": [[6.283, 9.571, 12.39], [8.244, 7.063, 5.11], [1.873, 1.411, 6.929], [10.183, 0.107, 13.357], [0.72, 5.0, 11.3], [2.413, 6.485, 10.12], [1.326, 9.439, 7.198], [7.408, 6.32, 10.912], [9.976, 2.67, 9.566], [7.905, 9.722, 8.405], [7.137, 7.857, 14.295], [9.821, 8.393, 6.388], [8.728, 6.899, 11.558], [3.01, 4.013, 10.224], [4.308, 3.884, 6.318], [0.913, 2.379, 10.253], [4.607, 9.487, 10.424], [9.495, 9.501, 8.735], [7.973, 9.884, 5.194], [5.726, 4.216, 5.595], [7.394, 2.097, 5.462], [3.8, 10.243, 7.423], [9.826, 5.601, 19.399], [7.485, 3.846, 7.511], [7.491, 5.905, 9.315], [7.238, 3.66, 5.899], [0.405, 1.994, 6.678], [8.69, 0.656, 12.924], [0.557, 0.507, 12.015], [1.698, 5.361, 7.665], [6.137, 9.064, 13.944], [2.68, 9.256, 8.046], [5.452, 3.374, 10.279], [3.116, 9.802, 10.946], [8.898, 1.86, 10.478], [7.784, 0.582, 7.524], [1.443, 4.853, 6.134], [3.001, 4.612, 5.624], [6.901, 2.307, 12.134], [8.394, 4.509, 5.12], [8.338, 4.94, 8.369], [3.43, 1.327, 7.319], [1.965, 6.646, 8.604], [0.536, 7.417, 8.661], [6.076, 9.017, 10.892], [4.382, 4.26, 7.922], [9.399, 4.169, 9.352], [0.031, 8.687, 7.791], [7.431, 8.528, 7.367], [2.212, 9.626, 9.569], [2.518, 8.798, 12.034], [8.129, 9.862, 18.619], [0.649, 3.451, 6.042], [0.347, 5.81, 5.331], [7.122, 9.674, 9.804], [4.195, 2.248, 6.231], [9.213, 5.822, 5.646], [9.158, 5.789, 7.273], [6.026, 3.65, 11.777], [9.852, 1.128, 5.798], [4.673, 8.455, 14.307], [1.584, 1.679, 11.558], [8.248, 0.815, 5.971], [3.086, 7.684, 7.985], [8.273, 8.459, 5.951], [10.147, 2.132, 8.074], [2.312, 5.183, 11.095], [4.177, 3.395, 9.302], [3.798, 1.894, 8.791], [8.47, 1.985, 12.037], [2.914, 5.509, 12.54], [6.18, 7.411, 10.89], [8.628, 1.048, 21.216], [4.705, 9.885, 21.917], [4.654, 6.204, 19.43], [3.431, 2.742, 23.114], [4.904, 6.206, 21.604], [2.122, 5.781, 17.904], [8.824, 8.057, 20.614], [8.868, 5.334, 17.482], [1.772, 2.846, 12.662], [1.563, 6.309, 20.281], [2.378, 3.039, 18.412], [2.324, 7.768, 22.861], [0.222, 0.99, 14.591], [0.536, 4.418, 21.421], [4.798, 2.672, 21.574], [7.258, 1.006, 22.752], [-0.133, 6.415, 21.404], [7.695, 3.868, 18.174], [8.571, 1.607, 16.4], [4.686, 9.827, 18.014], [2.084, 4.421, 22.724], [2.885, 9.723, 23.309], [8.339, 3.717, 20.966], [6.712, 6.823, 20.615], [9.966, 2.617, 21.681], [1.562, 1.107, 19.176], [5.504, 8.154, 22.406], [6.353, 5.993, 23.102], [3.29, 4.326, 21.078], [5.819, 4.391, 21.197], [1.66, 7.829, 15.608], [8.218, 9.527, 22.714], [0.63, 8.363, 21.951], [0.283, 4.317, 13.106], [5.287, 2.848, 19.41], [4.209, 2.603, 17.653], [6.122, 4.731, 19.016], [7.479, 7.627, 22.276], [4.135, 2.453, 15.658], [8.627, 2.676, 23.234], [9.209, 3.206, 12.82], [0.953, 2.751, 23.286], [1.055, 6.177, 23.165], [0.608, 0.76, 21.746], [6.21, 8.694, 17.218], [7.136, 8.157, 19.103], [5.111, 4.43, 17.345], [0.865, 0.874, 17.286], [9.716, 9.856, 21.153], [3.358, 7.796, 21.203], [5.849, 0.932, 17.386], [-0.024, 2.202, 16.156], [5.642, 0.063, 23.492], [1.318, 5.768, 16.027], [2.982, 8.677, 17.975], [-0.316, 6.861, 16.838], [0.372, 6.078, 14.027], [1.032, 4.477, 19.22], [2.971, 7.102, 19.189], [1.047, 3.758, 14.996], [7.39, 4.319, 22.599], [3.428, 0.785, 18.465], [5.921, 0.944, 21.188], [0.47, 9.894, 19.436], [10.197, 9.016, 13.415], [6.152, 2.758, 23.082], [8.783, 6.052, 22.612], [3.308, 0.946, 21.238], [3.509, 6.034, 23.123], [7.639, 10.237, 16.607], [2.184, 1.142, 22.885], [0.219, 2.519, 19.704], [0.048, 4.082, 17.273], [8.185, 5.474, 15.604], [5.808, 6.43, 15.858], [9.204, 9.227, 16.043], [3.184, 5.661, 15.198], [5.416, 9.22, 19.748], [0.147, 8.151, 11.178], [2.829, 7.496, 13.812], [3.272, 3.722, 14.172], [9.185, 7.397, 14.696], [0.591, 8.968, 17.134], [6.909, 4.989, 11.712], [2.987, 0.892, 11.338], [7.554, 1.762, 19.178], [7.209, 6.438, 18.084], [5.119, 3.683, 13.093], [6.469, 2.326, 14.86], [6.535, 10.363, 14.865]]}, "run_times": ["melt and quench of 2 cells with the learned potential PET-MAD, 64 runs (162 atoms): 1,998 to 7,492 s each on 4 vCPUs (AMD EPYC, Intel Xeon).", "r²SCAN relaxation, 128 runs (162 atoms): 122 to 1,138 s each on 16 vCPUs (AMD EPYC, Intel Xeon).", "HSE06 single point, 4 runs (162 atoms): 464 to 1,174 s each on 16 vCPUs (AMD EPYC, Intel Xeon)."]}